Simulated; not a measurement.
{"molecule": "TaCl3(OMe)", "what": "How trichloro(methoxo)tantalum ionises, takes up an electron and breaks into ions, in the gas", "formula": "CH3Cl3OTa", "ligands": {"OMe": "methoxo"}, "about": "Each species is calculated as one molecule in vacuum, in its lowest form found. Molecules are chosen to fill series, and some have never been made.", "series": ["The ions of MCl3(OMe), in the gas", "The ions of TaCl3X, in the gas", "The ions of TaClₙ(OMe), in the gas", "The ions of TaCl₄₋ₙ(OMe)ₙ, in the gas", "Ions by the loss of Cl from MCl3(OMe), in the gas", "Ions by the loss of Cl from TaCl3X, in the gas", "Ions by the loss of Cl from TaClₙ(OMe), in the gas", "Ions by the loss of OMe from MCl3(OMe), in the gas", "Ions by the loss of X from TaCl3X, in the gas", "Ions by the loss of OMe from TaClₙ(OMe), in the gas"], "method": {"program": "PySCF 2.15.1, with density fitting. Our own code converges most of its orbitals, by direct minimisation, moves the atoms, and does some of its sums in a faster order.", "structures": "Relaxed in ωB97X-D3(BJ) and def2-TZVP (def2-SVP on C and H past 12 atoms), with core potentials beyond Kr, and with diffuse s and p functions for an anion. Differences of its forces gave the harmonic vibrations. Hirshfeld's charges and spins rest on spherical, spin-restricted Hartree–Fock atoms in their ground configurations, with fractional fillings.", "search": "A neutral's shapes, conformers and spins were searched with the learned potential OrbMol-v2, and then with DFT. Each ion was relaxed in its likely spins, first in def2-SVP, from the neutral's structure, from forms that the potential proposed and, with up to 8 atoms, from stretched and bent ones. It's the lowest form that any start reached, even if its bonds changed. Other isomers weren't searched for, and may lie lower.", "energies": "Differences of single points on those structures, with all electrons and scalar relativity (X2C), in x2c-TZVPPall with diffuse s, p and d functions (on H, x2c-TZVPall with a diffuse s). Each electronic state is the lowest found in ωB97X-D3(BJ), and the other methods start from it. Open shells are unrestricted, and so is a singlet where that was found to lower it. The main method is ωB97M-V, whose VV10 term is added after convergence, and B2GP-PLYP is a double hybrid. Each species has the spin that is lowest in ωB97M-V, unless all three other functionals put another lower. PBE0, and r²SCAN more so, tend to spread a hole or an extra electron too widely, which makes such ions too stable. An anion counts only if it holds its electron, in ωB97M-V and at its own structure, since the energy of one that doesn't depends on the basis.", "CCSD(T)": "On BHandHLYP's determinant of the same state, in x2c-QZVPPall with diffuse s to f functions (on H, x2c-TZVPPall with diffuse s and p). The empty orbitals are cut to the natural ones with fillings over about 10⁻⁴, and MP2 adds the rest. The valence is correlated, with the outer core of groups 1 to 12 and the filled d shell of groups 13 and 14. It isn't extrapolated to a complete basis.", "shared_terms": "Every method's value includes the same spin–orbit shift, from two-component X2C with Boettger's screening, in a split-valence basis, with 30% exact and 70% non-collinear Slater exchange, whose spin part is scaled where a transition metal's spin would otherwise change. In tests that scaling itself lowered a state by up to 0.14 eV (2% of an ionisation energy), and which states had it isn't recorded. The shift can also miss much of a degenerate level's lowering, which matters most in small radicals of heavy metals. Adiabatic values and thresholds are for 0 K, with the same unscaled zero-point energies. Vertical ones have none. An affinity is positive where the anion lies below the neutral.", "neutrals_whose_search_was_refined_in_PBE0-D3(BJ)_in_dft": ["TaCl3(OMe)", "TaCl3", "OCH3"]}, "checks_against_measurements": ["On 24 measured vertical ionisation energies of transition metals' compounds (d⁰ and d¹⁰ halides and oxides, metallocenes and two carbonyls), ωB97M-V is off by a mean of 0.22 eV (2.3%), which passes the limit of 5% that was set beforehand, as do its trends. It had no case like this one, so this counts as unchecked.", "On 23 measured adiabatic ionisation energies of transition metals' compounds (small oxides, carbonyls, Cp compounds and three monofluorides), ωB97M-V is off by a mean of 0.22 eV (2.9%), which passes the limit of 5% that was set beforehand, as do its trends. It had no case like this one, so this counts as unchecked.", "On 36 measured adiabatic electron affinities of transition metals' compounds (mostly oxides and carbonyls, with only two halides), ωB97M-V is off by a mean of 0.20 eV (9.8%), which passes the limit of 12% that was set beforehand, as do its trends. It had no case like this one, so this counts as unchecked.", "On 14 measured vertical detachment energies (two thirds of them of metal halides' closed-shell anions), ωB97M-V is off by a mean of 0.13 eV (2.7%), but that is too few to judge. It gave no value for 1 more. Its mean signed error is -2.0%, and its largest is 0.22 eV. Its differences between related molecules are 17% off, and 5 of the 5 that are clearly not zero have the right sign. The other methods' mean errors are PBE0-D3(BJ) 11.1% on 14, r²SCAN-D4 15.0% on 14, B2GP-PLYP-D3(BJ) 5.4% on 14, CCSD(T) 1.2% on 14.", "On 16 measured thresholds of dissociative ionisation (of halomethanes, three hydrides and three carbonyls), ωB97M-V is off by a mean of 0.25 eV (2.1%), which passes the limit of 3% that was set beforehand, as do its trends. It had no case like this one, so this counts as unchecked.", "Vertical affinities and the other thresholds have no check of their own."], "check_of_the_search": "120 of these molecules, of up to 25 atoms, were drawn at random and calculated again from other starts, with twice the search. Of 63 main-group ones, 59 kept their ionisation energies and adiabatic affinity within 0.05 eV (about 0.5% of an ionisation energy), and in 1 a value changed by over 0.2 eV or only one search found the ion. Of 57 with a transition metal, 54 kept their ionisation energies and adiabatic affinity within 0.05 eV (about 0.5% of an ionisation energy), and in none a value changed by over 0.2 eV or only one search found the ion.", "check_in_a_second_code": "Psi4 1.11 repeated ωB97M-V's single points for 56 small molecules drawn at random, from its own first guess and with no search for the electronic state. Of 99 adiabatic ionisation energies and affinities, 88 agree within 0.02 eV (about 0.2% of an ionisation energy, or 1% of an affinity), and 9 differ by over 0.1 eV. In 8 of those Psi4's total energies are the higher, as they would be if it stopped in a higher state. The median difference is 0.3 meV. ", "doubts": ["Some of these results are doubtful; see the notes after them."], "ionisation": {"vertical_ionisation_energy": {"eV": {"ωB97M-V": 7.36, "PBE0-D3(BJ)": 7.24, "r²SCAN-D4": 7.12, "B2GP-PLYP-D3(BJ)": 7.08, "CCSD(T)": 7.16}, "agreement": "They agree on its sign, and span 0.28 eV (4% of ωB97M-V's).", "of_which_eV": {"spin–orbit": 0.03}}, "adiabatic_ionisation_energy": {"eV": {"ωB97M-V": 6.5, "PBE0-D3(BJ)": 6.4, "r²SCAN-D4": 6.31, "B2GP-PLYP-D3(BJ)": 6.27, "CCSD(T)": 6.38}, "agreement": "They agree on its sign, and span 0.23 eV (4% of ωB97M-V's).", "of_which_eV": {"zero-point": 0.03, "spin–orbit": 0.0}}, "the_ion's_relaxation_from_the_neutral's_structure_in_ωB97M-V_eV": -0.86, "the_orbital_that_is_emptied_in_ωB97M-V": {"percent_on": {"Ta 5d": 65, "Cl 3p": 19, "Ta 6s": 8, "beyond the free atoms' filled and partly filled shells": 6}, "rms_radius_Å": 1.6, "without_that_electron_it_is_a": "singlet"}}, "attachment": {"vertical_electron_affinity": {"eV": {"ωB97M-V": 0.85, "PBE0-D3(BJ)": 0.81, "r²SCAN-D4": 0.69, "B2GP-PLYP-D3(BJ)": 0.68, "CCSD(T)": 0.75}, "agreement": "They agree on its sign, and span 0.17 eV (20% of ωB97M-V's).", "of_which_eV": {"spin–orbit": 0.04}}, "adiabatic_electron_affinity": {"eV": {"ωB97M-V": 1.64, "PBE0-D3(BJ)": 1.41, "r²SCAN-D4": 1.43, "B2GP-PLYP-D3(BJ)": 1.49, "CCSD(T)": 1.71}, "agreement": "They agree on its sign, and span 0.30 eV (18% of ωB97M-V's).", "of_which_eV": {"zero-point": 0.02, "spin–orbit": 0.04}}, "anion's_vertical_detachment_energy": {"eV": {"ωB97M-V": 2.46, "PBE0-D3(BJ)": 2.23, "r²SCAN-D4": 2.17, "B2GP-PLYP-D3(BJ)": 2.25, "CCSD(T)": 2.43}, "agreement": "They agree on its sign, and span 0.29 eV (12% of ωB97M-V's).", "of_which_eV": {"spin–orbit": 0.08}}, "the_extra_electron's_orbital_in_the_relaxed_anion_in_ωB97M-V": {"percent_on": {"Ta 5d": 71, "Ta 6s": 27}, "rms_radius_Å": 1.6, "note": "One of the two states is a broken-symmetry singlet, which can make this orbital too local.", "without_that_electron_it_is_a": "doublet"}}, "breaking": {"a_threshold_is": "The least energy that an electron has to bring, for two parts at rest in their lowest forms. An ion can appear later than that, since no barrier or rate of breaking is calculated, and attachment happens only at the molecule's resonances, which aren't calculated either. A negative threshold means that the step gives out energy. To break a bond into neutrals or an ion pair, an electron usually has to excite the molecule first, which can take several eV more than the energy given. Only the breaks that are listed were calculated, and another, such as one within a ligand or the loss of H2 or HX, may need less.", "breaks": [{"parts": [{"species": "TaCl2(OMe)", "name": "dichloro(methoxo)tantalum", "spins": {"TaCl2(OMe)": "singlet", "TaCl2(OMe)⁺": "doublet", "TaCl2(OMe)⁻": "doublet"}, "in_ωB97M-V_eV": {"adiabatic ionisation energy": 6.98}}, {"species": "Cl", "name": "chlorine atom", "spins": {"Cl": "doublet", "Cl⁺": "triplet", "Cl⁻": "singlet"}, "in_ωB97M-V_eV": {"adiabatic ionisation energy": 12.99, "adiabatic electron affinity": 3.59}}], "thresholds": [{"bond dissociation energy at 0 K": "TaCl3(OMe) → TaCl2(OMe) + Cl", "eV": {"ωB97M-V": 4.21, "PBE0-D3(BJ)": 4.35, "r²SCAN-D4": 4.41, "B2GP-PLYP-D3(BJ)": 4.32, "CCSD(T)": 4.18}, "agreement": "They agree on its sign, and span 0.23 eV (5% of ωB97M-V's).", "of_which_eV": {"zero-point": -0.04, "spin–orbit": -0.12}}, {"dissociative ionisation": "e⁻ + TaCl3(OMe) → TaCl2(OMe)⁺ + Cl + 2 e⁻", "eV": {"ωB97M-V": 11.19, "PBE0-D3(BJ)": 11.16, "r²SCAN-D4": 11.18, "B2GP-PLYP-D3(BJ)": 11.1, "CCSD(T)": 11.08}, "agreement": "They agree on its sign, and span 0.11 eV (1% of ωB97M-V's).", "of_which_eV": {"zero-point": -0.03, "spin–orbit": -0.03}, "dissociation_energy_of_TaCl3(OMe)⁺_into_these_in_ωB97M-V_eV": 4.7}, {"dissociative ionisation": "e⁻ + TaCl3(OMe) → TaCl2(OMe) + Cl⁺ + 2 e⁻", "eV": {"ωB97M-V": 17.2, "PBE0-D3(BJ)": 17.32, "r²SCAN-D4": 17.44, "B2GP-PLYP-D3(BJ)": 17.2, "CCSD(T)": 17.08}, "agreement": "They agree on its sign, and span 0.36 eV (2% of ωB97M-V's).", "of_which_eV": {"zero-point": -0.04, "spin–orbit": -0.09}, "dissociation_energy_of_TaCl3(OMe)⁺_into_these_in_ωB97M-V_eV": 10.7}, {"dissociative attachment": "e⁻ + TaCl3(OMe) → TaCl2(OMe)⁻ + Cl", "eV": {"ωB97M-V": 3.46, "PBE0-D3(BJ)": 3.6}, "of_which_eV": {"zero-point": -0.08, "spin–orbit": -0.08}, "dissociation_energy_of_TaCl3(OMe)⁻_into_these_in_ωB97M-V_eV": 5.1}, {"dissociative attachment": "e⁻ + TaCl3(OMe) → TaCl2(OMe) + Cl⁻", "eV": {"ωB97M-V": 0.63, "PBE0-D3(BJ)": 0.83, "r²SCAN-D4": 0.84, "B2GP-PLYP-D3(BJ)": 0.81, "CCSD(T)": 0.65}, "agreement": "They agree on its sign, and span 0.21 eV (33% of ωB97M-V's).", "of_which_eV": {"zero-point": -0.04, "spin–orbit": -0.08}, "dissociation_energy_of_TaCl3(OMe)⁻_into_these_in_ωB97M-V_eV": 2.27}, {"ion pair": "e⁻ + TaCl3(OMe) → TaCl2(OMe)⁺ + Cl⁻ + e⁻", "eV": {"ωB97M-V": 7.61, "PBE0-D3(BJ)": 7.64, "r²SCAN-D4": 7.61, "B2GP-PLYP-D3(BJ)": 7.59, "CCSD(T)": 7.56}, "agreement": "They agree on its sign, and span 0.08 eV (1% of ωB97M-V's).", "of_which_eV": {"zero-point": -0.03, "spin–orbit": 0.01}}]}, {"parts": [{"species": "TaCl3", "name": "tantalum trichloride", "spins": {"TaCl3": "singlet", "TaCl3⁺": "doublet", "TaCl3⁻": "quartet"}, "in_ωB97M-V_eV": {"adiabatic ionisation energy": 7.69, "adiabatic electron affinity": 1.27}}, {"species": "OCH3", "name": "methoxy radical", "spins": {"OCH3": "doublet", "OCH3⁺": "singlet", "OCH3⁻": "singlet"}, "in_ωB97M-V_eV": {"adiabatic ionisation energy, to OCH3⁺ (rearranged)": 7.17, "adiabatic electron affinity": 1.46}, "notes": ["OCH3⁺ has 1 stretched or broken C–H bond (1.89 Å) and 1 new O–H contact at a bonding distance (0.98 Å).", "In the search's def2-SVP, the lowest form with the neutral's bonds is a triplet 3.5 eV higher, which may not be a minimum."]}], "thresholds": [{"bond dissociation energy at 0 K": "TaCl3(OMe) → TaCl3 + OCH3", "eV": {"ωB97M-V": 4.39, "PBE0-D3(BJ)": 4.42, "r²SCAN-D4": 4.42, "B2GP-PLYP-D3(BJ)": 4.63, "CCSD(T)": 4.52}, "agreement": "They agree on its sign, and span 0.24 eV (5% of ωB97M-V's).", "of_which_eV": {"zero-point": -0.15, "spin–orbit": -0.11}}, {"dissociative ionisation": "e⁻ + TaCl3(OMe) → TaCl3⁺ + OCH3 + 2 e⁻", "eV": {"ωB97M-V": 12.08, "PBE0-D3(BJ)": 11.94, "r²SCAN-D4": 11.91, "B2GP-PLYP-D3(BJ)": 12.13, "CCSD(T)": 12.11}, "agreement": "They agree on its sign, and span 0.22 eV (2% of ωB97M-V's).", "of_which_eV": {"zero-point": -0.14, "spin–orbit": 0.04}, "dissociation_energy_of_TaCl3(OMe)⁺_into_these_in_ωB97M-V_eV": 5.58}, {"dissociative ionisation": "e⁻ + TaCl3(OMe) → TaCl3 + OCH3⁺ (rearranged) + 2 e⁻", "eV": {"ωB97M-V": 11.57, "PBE0-D3(BJ)": 11.79, "r²SCAN-D4": 11.86, "B2GP-PLYP-D3(BJ)": 11.8, "CCSD(T)": 11.66}, "agreement": "They agree on its sign, and span 0.29 eV (3% of ωB97M-V's).", "of_which_eV": {"zero-point": -0.04, "spin–orbit": -0.11}, "dissociation_energy_of_TaCl3(OMe)⁺_into_these_in_ωB97M-V_eV": 5.07}, {"dissociative attachment": "e⁻ + TaCl3(OMe) → TaCl3⁻ + OCH3", "eV": {"ωB97M-V": 3.12, "PBE0-D3(BJ)": 3.01, "r²SCAN-D4": 3.14, "B2GP-PLYP-D3(BJ)": 3.39, "CCSD(T)": 3.21}, "agreement": "They agree on its sign, and span 0.38 eV (12% of ωB97M-V's).", "of_which_eV": {"zero-point": -0.17, "spin–orbit": 0.05}, "dissociation_energy_of_TaCl3(OMe)⁻_into_these_in_ωB97M-V_eV": 4.76}, {"dissociative attachment": "e⁻ + TaCl3(OMe) → TaCl3 + OCH3⁻", "eV": {"ωB97M-V": 2.93, "PBE0-D3(BJ)": 3.05, "r²SCAN-D4": 3.03, "B2GP-PLYP-D3(BJ)": 3.13, "CCSD(T)": 2.98}, "agreement": "They agree on its sign, and span 0.20 eV (7% of ωB97M-V's).", "of_which_eV": {"zero-point": -0.18, "spin–orbit": -0.11}, "dissociation_energy_of_TaCl3(OMe)⁻_into_these_in_ωB97M-V_eV": 4.57}, {"ion pair": "e⁻ + TaCl3(OMe) → TaCl3⁻ + OCH3⁺ (rearranged) + e⁻", "eV": {"ωB97M-V": 10.3, "PBE0-D3(BJ)": 10.37, "r²SCAN-D4": 10.58, "B2GP-PLYP-D3(BJ)": 10.56, "CCSD(T)": 10.36}, "agreement": "They agree on its sign, and span 0.28 eV (3% of ωB97M-V's).", "of_which_eV": {"zero-point": -0.06, "spin–orbit": 0.05}}]}], "notes": ["In ωB97M-V the lowest dissociative ionisation here is e⁻ + TaCl3(OMe) → TaCl2(OMe)⁺ + Cl + 2 e⁻, at 11.19 eV. It's the lowest in the other methods too.", "In ωB97M-V the lowest dissociative attachment here is e⁻ + TaCl3(OMe) → TaCl2(OMe) + Cl⁻, at 0.63 eV. It's the lowest in the other methods too."]}, "structures": [{"species": "TaCl3(OMe)", "spin": "doublet", "⟨S²⟩_in_ωB97M-V": 0.75, "in_ωB97X-D3(BJ)": {"parts": [{"part": "Ta", "count": 1, "Hirshfeld_charge_e": 0.6, "Hirshfeld_spin": 0.8}, {"part": "Cl", "count": 3, "distances_Å": {"Ta–Cl": 2.299}, "Hirshfeld_charge_e": -0.17, "Hirshfeld_spin": 0.05}, {"part": "OMe", "count": 1, "distances_Å": {"Ta–O": 1.847}, "Hirshfeld_charge_e": -0.07, "Hirshfeld_spin": 0.04}], "angles_degrees": {"Cl–Ta–Cl": [100, 126], "Cl–Ta–O": [101, 102, 131]}, "zero_point_energy_eV": 1.243, "atoms_Å": "Ta 0.000 0.000 0.000; Cl 1.812 -0.124 -1.408; Cl 0.340 2.089 0.906; Cl -0.305 -1.221 1.923; C -2.554 -0.555 -1.801; O -1.348 -0.663 -1.075; H -2.971 0.449 -1.697; H -3.265 -1.289 -1.417; H -2.351 -0.760 -2.854"}}, {"species": "TaCl3(OMe)⁺", "spin": "singlet", "starts_relaxed": {"by the learned potential": 24, "by DFT": 2}, "in_ωB97X-D3(BJ)": {"parts": [{"part": "Ta", "count": 1, "Hirshfeld_charge_e": 0.84}, {"part": "Cl", "count": 3, "distances_Å": {"Ta–Cl": 2.223}, "Hirshfeld_charge_e": 0.01}, {"part": "OMe", "count": 1, "distances_Å": {"Ta–O": 1.783}, "Hirshfeld_charge_e": 0.12}], "angles_degrees": {"Cl–Ta–Cl": [110], "Cl–Ta–O": [109]}, "zero_point_energy_eV": 1.268, "atoms_Å": "Ta 0.000 0.000 0.000; Cl 1.803 -0.350 -1.251; Cl -0.015 2.088 0.763; Cl -0.049 -1.439 1.693; C -2.626 -0.469 -1.816; O -1.450 -0.253 -1.007; H -3.125 0.492 -1.931; H -3.258 -1.183 -1.291; H -2.296 -0.862 -2.776"}}, {"species": "TaCl3(OMe)⁻", "spin": "singlet", "⟨S²⟩_in_ωB97M-V": 0.17, "spins_relaxed": ["singlet", "triplet"], "electronic_energies_of_other_low_spins_over_this_one_eV": {"triplet": {"ωB97M-V": 0.24, "PBE0-D3(BJ)": 0.11, "r²SCAN-D4": 0.19, "B2GP-PLYP-D3(BJ)": 0.22}}, "starts_relaxed": {"by the learned potential": 40, "by DFT": 5}, "in_ωB97X-D3(BJ)": {"parts": [{"part": "Ta", "count": 1, "Hirshfeld_charge_e": 0.19, "Hirshfeld_spin": 0.0}, {"part": "Cl", "count": 2, "distances_Å": {"Ta–Cl": 2.394}, "Hirshfeld_charge_e": -0.31, "Hirshfeld_spin": 0.0}, {"part": "Cl", "count": 1, "distances_Å": {"Ta–Cl": 2.367}, "Hirshfeld_charge_e": -0.31, "Hirshfeld_spin": 0.0}, {"part": "OMe", "count": 1, "distances_Å": {"Ta–O": 1.882}, "Hirshfeld_charge_e": -0.24, "Hirshfeld_spin": 0.0}], "angles_degrees": {"Cl–Ta–Cl": [88, 92, 180], "Cl–Ta–O": [87, 93, 175]}, "zero_point_energy_eV": 1.226, "atoms_Å": "Ta 0.000 0.000 0.000; Cl 2.355 0.310 -0.303; Cl -2.329 -0.310 0.288; Cl -0.314 0.841 -2.211; C 1.341 -0.954 2.703; O 0.409 -0.641 1.722; H 2.354 -0.745 2.340; H 1.268 -2.016 2.967; H 1.155 -0.357 3.604"}}], "notes_on_the_results": {"doubts": ["In ωB97M-V, TaCl3(OMe)⁻ is a mixture of spins (⟨S²⟩ is 0.17, against 0.00 for a pure singlet), and no energy is corrected for that.", "In ωB97M-V, TaCl2(OMe) is a mixture of spins (⟨S²⟩ is 0.26, against 0.00 for a pure singlet), and no energy is corrected for that.", "The methods disagree on the spin of TaCl3: the triplet is lower in PBE0-D3(BJ), by up to 0.03 eV. The relaxed TaCl3 is taken as the singlet in every method.", "In ωB97M-V, TaCl3 is a mixture of spins (⟨S²⟩ is 0.43, against 0.00 for a pure singlet), and no energy is corrected for that.", "The doublet of TaCl3⁻ lies too close to its quartet to be sure of its spin."]}, "run_times": ["ωB97X-D3(BJ) relaxations of a neutral species, with its vibrations, and its single points in four functionals and with spin–orbit coupling, and its ions at that structure, its Hartree–Fock orbitals and its dipole in small fields, in PySCF, 2 runs (8 to 9 atoms): 982 to 1,449 s each on 8 vCPUs (AMD EPYC).", "CCSD(T) in a quadruple-zeta basis, in PySCF, 6 runs (9 atoms): 462 to 6,990 s each on 32 vCPUs (AMD EPYC, Intel Xeon).", "search over the ions' shapes, conformers and spins, with the learned potential OrbMol-v2, 4 runs (4 to 9 atoms): 21 to 43 s each on 4 vCPUs (AMD EPYC).", "ωB97X-D3(BJ) relaxations of a cation, with its vibrations, and its single points in four functionals and with spin–orbit coupling, in PySCF, 2 runs (8 to 9 atoms): 446 to 617 s each on 8 vCPUs (AMD EPYC).", "ωB97X-D3(BJ) relaxations of an anion, with its vibrations, and its single points in four functionals and with spin–orbit coupling, in PySCF, 2 runs (8 to 9 atoms): 1,380 to 2,262 s each on 8 vCPUs (AMD EPYC).", "search over shapes, conformers and spins, with the learned potential OrbMol-v2 (8 atoms): 22 s on 4 vCPUs (AMD EPYC).", "CCSD(T) in a quadruple-zeta basis, in PySCF, 12 runs (4 to 8 atoms): 486 to 3,272 s each on 16 vCPUs (AMD EPYC, Intel Xeon).", "ωB97X-D3(BJ) relaxations of a neutral species, with its vibrations, and its single points in four functionals and with spin–orbit coupling, and its ions at that structure, its Hartree–Fock orbitals and its dipole in small fields, in PySCF, 3 runs (1 to 5 atoms): 20 to 1,350 s each on 4 vCPUs (AMD EPYC).", "CCSD(T) in a quadruple-zeta basis, in PySCF, 6 runs (1 to 5 atoms): 6 to 30 s each on 4 vCPUs (AMD EPYC).", "ωB97X-D3(BJ) relaxations of a cation, with its vibrations, and its single points in four functionals and with spin–orbit coupling, in PySCF, 3 runs (1 to 5 atoms): 14 to 685 s each on 4 vCPUs (AMD EPYC, Intel Xeon).", "ωB97X-D3(BJ) relaxations of an anion, with its vibrations, and its single points in four functionals and with spin–orbit coupling, in PySCF, 3 runs (1 to 5 atoms): 13 to 2,117 s each on 4 vCPUs (AMD EPYC, Intel Xeon).", "a repeat of two charges' ωB97M-V single points, for the orbital between them, in PySCF (9 atoms): 58 s on 8 vCPUs (AMD EPYC)."]}